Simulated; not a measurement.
{"material": "amorphous HfZnO₃ on 4H-SiC", "family": "amorphous insulators on GaN and silicon carbide", "design": {"channel": "4H-SiC", "host": "Hf", "guest": "Zn", "share": 0.5, "nitrogen": 0}, "what": "one cell of amorphous HfZnO₃", "formula": "Hf23Zn23O69", "method": "Quenched from the melt with the learned potential PET-MAD, which also gave the vibrations, and relaxed with its cell in r²SCAN (our DFT code). The gap with vibrations is from one snapshot, so its difference from the gap at rest is noisy. A gap is at Γ. It passes over one filled level for every 20 anions, and up to as many empty ones that are spread over fewer than ten atoms. The optical permittivity is from r²SCAN in VASP.", "check_against_measurements": {"summary": "Barriers for holes were compared with 18 photoemission values from three groups, mostly of simple oxides on GaN. A change of insulator within one group's values was 0.63 eV off, against 1.03 eV for predicting no change, but among the metal oxides alone it was hardly better than predicting no change. Barriers for electrons failed the same check (1.6 eV off, no better than no change), and oxynitrides, the interface's own dipole and the other properties are unchecked.", "properties": {"barrier for holes": {"bar": "missed, with an error in a change of 0.63 eV, where 0.5 was allowed and predicting no change gives 1.03", "least_change_taken_as_resolved": "0.65 eV"}}, "failed": {"barrier for electrons": "an error in a change of 1.63 eV, against a bar of 0.50 and 1.60 for predicting no change"}}, "known_limit": "Against 12 measured cases on GaN and SiC, ten of this method's conduction edges were within about 0.8 eV, as often high as low. MgO's was about 3 eV too low, and that of an oxide of Al and Ti 1.5 eV too high. So a change in the barrier for electrons between insulators was no better than predicting none.", "caveats": ["By our own rule, a cell is partly crystallised if its cations' strongest Bragg peak is over half a perfect crystal's. Glassy ones have 0.15 to 0.4 of it, and some lie between.", "The hybrid's gaps of these glasses can miss those of real films by about 2 eV either way. Silica's is 9.9 eV against a measured 8.9 (Afanas'ev and Stesmans, 2000), and MgO's barriers on GaN are 2.3 eV for holes and 0.1 for electrons, against a measured 1.2 and 2.8 (Supardan and colleagues, 2019)."], "quench_ps": 15.3, "partly_crystallised": false, "density_g_cm3": 7.76, "optical_permittivity_zz": 4.011, "gap_ev": {"r2scan": 3.319, "hse06": 4.479, "dielectric_dependent_pbe0": 5.211, "dielectric_dependent_pbe0_with_vibrations": 5.199}, "cations": {"Hf": {"anions_around": 6.13, "median_bond_angstrom": 2.097}, "Zn": {"anions_around": 4.13, "median_bond_angstrom": 1.975}}, "largest_force_left_ev_angstrom": 0.025, "structure_from_learned_potential": {"lattice_angstrom": [[11.286, 0.0, 0.0], [0.0, 11.286, 0.0], [0.0, 0.0, 11.286]], "sites_fractional": [["Hf", 0.774, 0.3639, 0.8866], ["O", 0.4883, 0.9646, 0.4421], ["O", 0.9156, 0.1892, 0.2365], ["O", 0.4585, 0.2097, 0.3559], ["O", 0.1488, 0.3165, 0.6112], ["O", 0.7917, 0.1857, 0.8536], ["Hf", 0.3035, 0.2282, 0.2358], ["Hf", 0.7674, 0.2925, 0.1919], ["O", 0.2953, 0.084, 0.6587], ["Zn", 0.6995, 0.5634, 0.3113], ["O", 0.4192, 0.3679, 0.6184], ["O", 0.9335, 0.37, 0.4695], ["Zn", 0.1618, 0.1186, 0.9509], ["Zn", 0.317, 0.3303, 0.9723], ["Zn", 0.0547, 0.7757, 0.4491], ["O", 0.3315, 0.8585, 0.1985], ["O", 0.8909, 0.7535, 0.863], ["Zn", 0.2176, 0.5624, 0.9483], ["O", 0.0026, 0.0475, 0.9027], ["O", 0.5707, 0.6103, 0.0392], ["Hf", 0.717, 0.6825, 0.9726], ["Hf", 0.0035, 0.0306, 0.2587], ["O", 0.6956, 0.2477, 0.3621], ["O", 0.2847, 0.4391, 0.8497], ["Hf", 0.5354, 0.1908, 0.0411], ["Hf", 0.3864, 0.5131, 0.7154], ["O", 0.0721, 0.5522, 0.7218], ["O", 0.0595, 0.5124, 0.9791], ["O", 0.0625, 0.4191, 0.2172], ["O", 0.7116, 0.0418, 0.4716], ["O", 0.876, 0.9344, 0.3457], ["O", 0.9318, 0.9266, 0.1213], ["O", 0.4284, 0.759, 0.5131], ["O", 0.0872, 0.2561, 0.8668], ["Zn", 0.7931, 0.2764, 0.5021], ["Zn", 0.5277, 0.7691, 0.6976], ["O", 0.5515, 0.1252, 0.6872], ["O", 0.7082, 0.8464, 0.0479], ["O", 0.2942, 0.5597, 0.5701], ["Hf", 0.9525, 0.49, 0.5954], ["Hf", 0.5448, 0.3657, 0.4078], ["O", 0.1747, 0.0895, 0.2216], ["Zn", 0.0791, 0.9034, 0.6731], ["O", 0.8173, 0.5965, 0.6407], ["O", 0.1156, 0.8354, 0.819], ["O", 0.1419, 0.8442, 0.0339], ["Zn", 0.058, 0.3308, 0.0417], ["Hf", 0.7974, 0.7827, 0.6884], ["O", 0.0159, 0.0935, 0.4355], ["O", 0.9413, 0.8369, 0.5726], ["Hf", 0.3536, 0.9221, 0.5589], ["Hf", 0.7883, 0.8389, 0.2121], ["Zn", 0.1337, 0.3857, 0.7677], ["Zn", 0.5391, 0.4585, 0.1], ["O", 0.0473, 0.0685, 0.6586], ["Hf", 0.5995, 0.085, 0.3429], ["O", 0.8254, 0.4584, 0.2477], ["O", 0.6344, 0.4005, 0.7964], ["Zn", 0.7087, 0.0914, 0.7235], ["Hf", 0.9292, 0.5271, 0.1198], ["Hf", 0.4152, 0.0798, 0.7934], ["O", 0.1961, 0.2608, 0.3858], ["Hf", 0.1608, 0.1483, 0.5393], ["O", 0.4224, 0.2286, 0.8895], ["O", 0.105, 0.8651, 0.3092], ["O", 0.0377, 0.6025, 0.4801], ["O", 0.6588, 0.329, 0.0347], ["O", 0.6349, 0.9185, 0.271], ["O", 0.5667, 0.5506, 0.4561], ["O", 0.8205, 0.5364, 0.9385], ["O", 0.2581, 0.0269, 0.4521], ["O", 0.7347, 0.7232, 0.341], ["O", 0.4143, 0.1088, 0.1509], ["O", 0.4128, 0.8935, 0.7358], ["O", 0.2882, 0.0068, 0.9199], ["O", 0.6629, 0.7775, 0.82], ["Zn", 0.0197, 0.2993, 0.3348], ["O", 0.0351, 0.6507, 0.1952], ["Zn", 0.6553, 0.5269, 0.6177], ["Zn", 0.5595, 0.2941, 0.6886], ["Zn", 0.2606, 0.9625, 0.3037], ["O", 0.8122, 0.9589, 0.7047], ["O", 0.4449, 0.8342, 0.9838], ["Zn", 0.5981, 0.8993, 0.9328], ["Zn", 0.2755, 0.3783, 0.5069], ["O", 0.2049, 0.2507, 0.0722], ["O", 0.8871, 0.3444, 0.0506], ["O", 0.8217, 0.6759, 0.1214], ["O", 0.5532, 0.0558, 0.9253], ["O", 0.6541, 0.1432, 0.1697], ["O", 0.5319, 0.6013, 0.7118], ["O", 0.4915, 0.6991, 0.2895], ["O", 0.9103, 0.3683, 0.7489], ["Hf", 0.9501, 0.1778, 0.7731], ["Hf", 0.8741, 0.0092, 0.5231], ["O", 0.2942, 0.6672, 0.7985], ["O", 0.6615, 0.7933, 0.5761], ["Zn", 0.4557, 0.7228, 0.1217], ["O", 0.3749, 0.4309, 0.3719], ["Hf", 0.9902, 0.8829, 0.9516], ["O", 0.2881, 0.6748, 0.0481], ["Hf", 0.2787, 0.8125, 0.9034], ["Hf", 0.5833, 0.8064, 0.4094], ["Zn", 0.1836, 0.6706, 0.6532], ["Hf", 0.1814, 0.7481, 0.1869], ["O", 0.4205, 0.3345, 0.1138], ["O", 0.6067, 0.426, 0.2532], ["O", 0.8467, 0.1676, 0.6177], ["O", 0.6556, 0.3631, 0.5561], ["Hf", 0.3919, 0.6082, 0.4112], ["Zn", 0.9675, 0.5938, 0.8531], ["O", 0.1953, 0.8213, 0.5704], ["Zn", 0.3748, 0.9678, 0.0744], ["Zn", 0.0961, 0.5418, 0.3304], ["O", 0.2434, 0.6404, 0.3185]]}, "structure_after_r2scan": {"lattice_angstrom": [[11.29, -0.105, 0.114], [-0.105, 11.487, -0.094], [0.114, -0.094, 11.079]], "sites_fractional": [["Hf", 0.7774, 0.3661, 0.8869], ["O", 0.4885, 0.9628, 0.4436], ["O", 0.9166, 0.1919, 0.2351], ["O", 0.4592, 0.2081, 0.3614], ["O", 0.1602, 0.3072, 0.6186], ["O", 0.7936, 0.1881, 0.8592], ["Hf", 0.3082, 0.2271, 0.2356], ["Hf", 0.7645, 0.2963, 0.1954], ["O", 0.2955, 0.0779, 0.6605], ["Zn", 0.6964, 0.5637, 0.3206], ["O", 0.428, 0.3733, 0.6072], ["O", 0.9382, 0.3715, 0.4734], ["Zn", 0.1631, 0.1204, 0.9579], ["Zn", 0.3203, 0.3301, 0.9706], ["Zn", 0.0469, 0.7752, 0.443], ["O", 0.3308, 0.8555, 0.1994], ["O", 0.8908, 0.7553, 0.8585], ["Zn", 0.2166, 0.5644, 0.9431], ["O", 0.0061, 0.047, 0.904], ["O", 0.5706, 0.6056, 0.0407], ["Hf", 0.7158, 0.6806, 0.9715], ["Hf", 0.001, 0.0368, 0.2549], ["O", 0.6959, 0.2467, 0.3685], ["O", 0.2851, 0.4369, 0.8488], ["Hf", 0.5381, 0.1892, 0.0407], ["Hf", 0.3817, 0.5128, 0.7112], ["O", 0.0719, 0.5504, 0.7209], ["O", 0.0578, 0.5189, 0.9796], ["O", 0.0609, 0.421, 0.2171], ["O", 0.7116, 0.0444, 0.4751], ["O", 0.8759, 0.9382, 0.3455], ["O", 0.9323, 0.929, 0.1174], ["O", 0.4264, 0.7563, 0.5106], ["O", 0.0843, 0.2579, 0.8742], ["Zn", 0.7962, 0.2765, 0.5077], ["Zn", 0.5236, 0.7667, 0.6967], ["O", 0.552, 0.1304, 0.6862], ["O", 0.7058, 0.8421, 0.0494], ["O", 0.2919, 0.5548, 0.564], ["Hf", 0.9474, 0.4945, 0.5982], ["Hf", 0.5436, 0.3623, 0.416], ["O", 0.1742, 0.0868, 0.2152], ["Zn", 0.0796, 0.9043, 0.6655], ["O", 0.8144, 0.6015, 0.6416], ["O", 0.1193, 0.8398, 0.812], ["O", 0.1385, 0.8337, 0.0303], ["Zn", 0.0576, 0.3307, 0.0508], ["Hf", 0.7947, 0.7861, 0.6865], ["O", 0.0177, 0.0951, 0.4346], ["O", 0.9378, 0.8404, 0.5696], ["Hf", 0.3498, 0.9188, 0.556], ["Hf", 0.7908, 0.8395, 0.2112], ["Zn", 0.1253, 0.3871, 0.7712], ["Zn", 0.5421, 0.4557, 0.1038], ["O", 0.0462, 0.0665, 0.6584], ["Hf", 0.6, 0.0846, 0.3464], ["O", 0.8232, 0.464, 0.2536], ["O", 0.6362, 0.4018, 0.8015], ["Zn", 0.7062, 0.0936, 0.7297], ["Hf", 0.9275, 0.5315, 0.123], ["Hf", 0.4152, 0.0757, 0.7928], ["O", 0.1957, 0.2589, 0.3844], ["Hf", 0.1639, 0.1454, 0.5403], ["O", 0.4234, 0.2236, 0.8897], ["O", 0.1005, 0.8654, 0.3047], ["O", 0.0386, 0.6064, 0.4844], ["O", 0.6598, 0.3274, 0.0362], ["O", 0.6394, 0.9213, 0.272], ["O", 0.5665, 0.5498, 0.4552], ["O", 0.8192, 0.5378, 0.9367], ["O", 0.2609, 0.0264, 0.4505], ["O", 0.7339, 0.7259, 0.34], ["O", 0.4159, 0.1065, 0.1515], ["O", 0.4091, 0.8907, 0.7346], ["O", 0.2873, 0.006, 0.924], ["O", 0.6611, 0.7744, 0.8206], ["Zn", 0.0228, 0.3, 0.3357], ["O", 0.0318, 0.6508, 0.2069], ["Zn", 0.6535, 0.5283, 0.6237], ["Zn", 0.5593, 0.2969, 0.6924], ["Zn", 0.2519, 0.9623, 0.2991], ["O", 0.8076, 0.961, 0.7078], ["O", 0.4442, 0.8345, 0.9795], ["Zn", 0.6013, 0.9003, 0.9348], ["Zn", 0.2736, 0.3779, 0.5025], ["O", 0.2061, 0.2534, 0.0758], ["O", 0.8863, 0.3512, 0.0534], ["O", 0.8259, 0.6796, 0.1169], ["O", 0.5573, 0.0539, 0.9218], ["O", 0.6542, 0.1457, 0.1709], ["O", 0.5267, 0.6013, 0.7153], ["O", 0.495, 0.6974, 0.2844], ["O", 0.9144, 0.3697, 0.7492], ["Hf", 0.9526, 0.1751, 0.7787], ["Hf", 0.8732, 0.0119, 0.5244], ["O", 0.2886, 0.6656, 0.7923], ["O", 0.6586, 0.795, 0.5753], ["Zn", 0.4535, 0.7207, 0.1159], ["O", 0.3773, 0.428, 0.365], ["Hf", 0.993, 0.8828, 0.9464], ["O", 0.2895, 0.6754, 0.0442], ["Hf", 0.2793, 0.8118, 0.8981], ["Hf", 0.5824, 0.8082, 0.4073], ["Zn", 0.1803, 0.6677, 0.6408], ["Hf", 0.1809, 0.7458, 0.1863], ["O", 0.4234, 0.3292, 0.1148], ["O", 0.6095, 0.4168, 0.2559], ["O", 0.85, 0.1684, 0.6209], ["O", 0.662, 0.3699, 0.559], ["Hf", 0.394, 0.6044, 0.4045], ["Zn", 0.9685, 0.5998, 0.8556], ["O", 0.193, 0.8183, 0.5621], ["Zn", 0.3755, 0.9652, 0.0758], ["Zn", 0.0983, 0.5421, 0.3319], ["O", 0.2476, 0.6364, 0.3117]]}, "run_times": ["r²SCAN and HSE06 on the channel's crystal in our DFT code (8 atoms): 8 s on 16 vCPUs (Intel Xeon).", "melt, quench and vibrations of the glass with PET-MAD, 6 runs (115 atoms): 2,592 to 3,859 s each on 4 vCPUs (AMD EPYC).", "r²SCAN relaxation of the glass in our DFT code, 6 runs (115 atoms): 152 to 586 s each on 16 vCPUs (AMD EPYC, Intel Xeon).", "levels of the glass in our DFT code, once with HSE06 and twice with dielectric-dependent PBE0, 6 runs (115 atoms): 566 to 1,072 s each on 16 vCPUs (AMD EPYC, Intel Xeon).", "melt and quench of the insulator on the channel with PET-MAD, 10 runs (285 atoms): 854 to 1,776 s each on 16 vCPUs (AMD EPYC, Intel Xeon).", "r²SCAN relaxation of the stack in our DFT code, 10 runs (381 atoms): 291 to 664 s each on 16 vCPUs (Intel Xeon)."]}